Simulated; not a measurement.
{"formula": "Pb3Mg3(TeO6)(PO4)2", "space_group": "P321", "property": "refractive index and optical absorption", "method": {"name": "r²SCAN by independent particles, moved to HSE06's gap, without excitons, local fields, phonons or spin–orbit coupling", "program": "dft", "known_error": "In our tests on 54 crystals with direct gaps over 1.2 eV, it missed the refractive index measured below the gap by 3% on average, while Abbe numbers were about a quarter too high, and absorption near the edge was often only half the measured."}, "notes": ["If p, d or f levels of Pb and Te form a band edge, spin–orbit coupling mixes them, which can brighten a weak or forbidden transition, though not one that parity forbids, and can shrink the spread between polarisations.", "The onsets share the error of HSE06's gap. In our tests on 56 compounds of Tl, Pb or Bi, HSE06 without spin–orbit coupling missed the measured gap by 0.5 eV on average, and was usually too wide.", "Coordinates of k are in the reciprocal axes of the conventional cell.", "The remaining notes are on the crystal's structure and ground state.", "The gap in r²SCAN is typically 20 to 30% too narrow, by our tests.", "With spin–orbit coupling a gap in r²SCAN is usually too narrow, so it needn't be nearer the real one than the gap without."], "caution": "Some of these results are doubtful; see the notes after them.", "values": {"refractive_index_at_long_wavelengths": 1.85, "electronic_permittivity": 3.41, "refractive_index_at_589_nm": 1.88, "refractive_index_at_589_nm_by_polarisation": {"across c": 1.89, "along c": 1.87}, "birefringence_at_long_wavelengths": 0.014, "birefringence_at_589_nm": 0.015, "abbe_number": 36, "onset_of_direct_absorption_at_1_per_μm_eV": 5.29, "onset_above_band_gap_eV": 0.53, "onset_of_direct_absorption_at_10_per_μm_eV": 5.74, "direct_absorption_at_589_nm_per_μm": 0, "efficiency_of_an_ideal_solar_cell_0.5_μm_thick_by_direct_absorption_percent": 0.0}, "structure": {"cell": {"a": 8.426, "c": 5.217}, "sites": [["Pb", "3e", 0.4026, 0, 0], ["Mg", "3f", 0.7493, 0, 0.5], ["P", "2d", "1/3", "2/3", 0.5472], ["Te", "1a", 0, 0, 0], ["O", "2d", "1/3", "2/3", 0.2542], ["O", "6g", 0.0878, 0.213, 0.2147], ["O", "6g", 0.1954, 0.7199, 0.6576]], "relaxed_in": "r²SCAN", "starting_structure": "a measured one from the Crystallography Open Database"}, "ground_state": {"method": "r²SCAN", "program": "dft", "energy_above_hull_meV_per_atom": 0, "magnetic_order": "none"}, "notes_on_the_results": {"notes": ["Every transition is moved up by 0.87 eV, which makes the least direct gap 4.96 eV, as in HSE06. The band gap in HSE06 is 4.75 eV, and without phonons nothing is absorbed between the two.", "The transition across r²SCAN's least direct gap, at a point near k = (0, 0, 0.46), is forbidden or nearly so: its Kane energy 2|p|²/m is under 0.01 eV. The first transition at that point whose mean Kane energy is 1 eV or more lies 0.63 eV higher.", "Direct absorption that is under 1 per μm, but can still matter in a thick piece, begins at the least direct gap of 4.96 eV.", "Some polarisation reaches 1 per μm at 5.23 eV, and at 5.34 eV all of them do, a spread of 0.11 eV. By axis, it is first reached at 5.34 eV across c and 5.23 eV along c.", "Up to 12 eV, the mean ε₂, smoothed, has peaks of 3.0 at 6.4 eV, 4.9 at 7.2 eV and 4.9 at 8.4 eV.", "Spin–orbit coupling, which is left out, narrows the least direct gap by 0.25 eV, and may move the onsets by as much."]}, "run_times": {"this_property": ["HSE06 single point with band energies (23 atoms, 36 k-points, bands at 4 k-points): 57 s on 16 vCPUs (AMD EPYC).", "r²SCAN single point with independent-particle optics, 2 runs (23 atoms, 72 k-points): 27 s (1 k-point for the optics, 40 empty bands) and 8.3 min (69 empty bands) on 4 vCPUs (AMD EPYC).", "Together these used 50 vCPU-minutes."]}}